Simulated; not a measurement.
{"step": "Co(tmeda)Cl2* → Co(CH3N(CH3)CH2CHN(CH3)CH3)Cl2* + H*", "covered_by": "I*, 9 in the cell, or 6.1 a nm²", "abbreviations": {"tmeda": "tetramethylethylenediamine, C6H16N2"}, "face": "CoSi₂(111)", "about": "Part of a network of reactions for the thermal atomic layer deposition of CoSi2 on itself. The slab was cut from the crystal at rev-vdW-DF2's lattice (a = 5.349 Å), and is 10.7 Å thick, with its lowest 50% of atoms held and Si outermost. In rev-vdW-DF2 it had the lowest surface energy of 18 endings of 9 low-index faces that aren't polar, each in its smallest cell, at chemical potentials midway between those of the film's equilibria with its two neighbouring solids. In rev-vdW-DF2's tests of this slab with Cl, CO and an adatom, a finer k-mesh than the energies' moved an energy of adsorption by up to 0.02 eV (1.6%), a wider cell (where the site was the same) by 0.01 eV (1.2%), and more held layers by 0.09 eV (7.5%), where the percentages are of those energies' mean size.", "method": "Plane-wave PAW DFT in our DFT code. rev-vdW-DF2 made the structures and vibrations, from starts that learned potentials proposed, and r²SCAN+rVV10, optB88-vdW and RPBE are single points on those structures. optB88-vdW is close kin to rev-vdW-DF2, so their agreement shows little. RPBE has no dispersion, so it binds large fragments too weakly, to the slab and to each other. A star marks what is adsorbed. Energies are electronic, with no zero-point energy unless they say so. PET-MAD ran with D3 dispersion. The slab is Co48Si96, with its lowest 72 atoms held, in a cell of 1.49 nm² by 32.5 Å, with a dipole correction. Its k-mesh is 2×2 shifted for structures and 3×3 shifted for energies, which are extrapolated from a Gaussian smearing of 0.2 eV. Each energy had a search for lower electronic states. rev-vdW-DF2's also tested for a magnet, and the other methods have spin only where it found one. In a bond or a structure the slab's atoms are marked (s) and the layer's (l), and z is from the slab's highest atom under the layer alone. Atoms count as bonded within 1.22 times the sum of their covalent radii plus 0.1 Å, and hollows of different stacking aren't told apart. Wavenumbers are with the slab held still, so by the reduced mass the stretch of a bond to one of its atoms is too low, by up to about half where that atom is much the lighter. The layer is held still too, so the stretch of a heavy atom's bond to one of its light atoms can be several times too low. The layer's copies are spectators, and whatever the equation names is added to them. Every structure has that same count, which stay whole on the slab but are arranged anew, and its energy is taken against the layer alone, as its own search arranged it, which needn't be the lowest way. What is added can squeeze the spectators into the rest of a small cell, which can cost more than on a wide face at this coverage. Only a metal atom that is added, bare or in a complex, may bond to spectators, and not if one of its ligands is their like. Any other bond to one counts as another species, and so as another step. Whether such a layer would form, or last at a process's temperature, isn't tested here. Each reactant and product is at its lowest found, in a cell of its own with the whole layer. But Co(tmeda)Cl2* was sought by landing the free molecule, so a lower form may lie behind a barrier. A path may pass through such a form, and the values still count from the given one.", "the_layer_alone_in_rev-vdW-DF2": {"copies_by_their_bonds": {"I to 1 Co and 1 Si": 3, "I to 1 Si": 3, "I to 1 Co and 2 Si": 3}}, "search": "The learned potential PET-MAD began 18 scans and 40 guesses with the bonds half made, tried tops in 112 further arrangements of the spectators, and refined the lowest. DFT tried 1 of its lowest paths, and a lower one may exist. Moves between sites, of the spectators too, are taken to be faster than the step.", "known_errors": ["Against 15 barriers of small molecules on Ru, Rh, Ir and NiAl, derived from measurements (three are those of functionals that match molecular beams, one of them RPBE), the mean absolute error was 0.41 eV (46% of the mean size) in rev-vdW-DF2, 0.50 (55%) in r²SCAN+rVV10, 0.35 (39%) in optB88-vdW and 0.16 (18%) in RPBE. On average rev-vdW-DF2 put the 7 from the gas 0.56 eV (77%) too low, the 5 splittings on the surface 0.29 eV (31%) too low and the 3 recombinations 0.28 eV (22%) too high. In rev-vdW-DF2, 29 differences between them of over 0.2 eV (0.87 on average) were 58% off, and 86% had the right sign. So rev-vdW-DF2 missed our pass mark (0.2 eV and 25%, with differences under 50% off and 85% right in sign). RPBE met it. Trends between faces are barely tested. No measured case had a halogen, a precursor or a large ligand, or was on Mo or a silicide.", "In all 26 whole reactions that were checked against tabulated enthalpies (of metal halides, carbonyls and RuO₄), all four methods put the way from the gaseous precursor to the film too far uphill, by a mean 1.6 to 1.9 eV a molecule (47% to 57% of the mean size). Their spread doesn't show this error, and how it's shared among the steps is unknown.", "That check is of clean faces. Among spectators only two values were checked, water's binding among O on Ru and CO's barrier to burning among O on Rh (with 0.44 of a layer, against the measured 0.5), and the mean absolute error was 0.18 eV (20% of the mean size) in rev-vdW-DF2, 0.33 (37%) in r²SCAN+rVV10, 0.18 (21%) in optB88-vdW and 0.27 (30%) in RPBE. These are too few for a pass.", "A lower arrangement may exist. A fragment that is no step's reactant has seldom had such a start.", "Of 161 random states and tops on covered faces, a search twice as long from another seed found one lower by over 0.1 eV for 29 (18%), by 1.12 eV at most, and only a higher one for 25. It found one for 1 of the 2 that had none.", "In 14 random cases with no spin in the narrower cells, VASP's r²SCAN+rVV10 gave the saddles' heights over their two ends within 0.008 eV of this program's on average (1.0% of their mean size), and 0.04 eV at worst."], "outcome": "The top is a saddle that was converged on DFT's forces, with a negative curvature along its mode. DFT relaxations from its two sides gave the structures before and after it. Those could stop at 0.05 eV/Å, so either may be a shelf and no true minimum.", "top_above_the_reactants_eV": {"covered": {"rev-vdW-DF2": 2.31, "r²SCAN+rVV10": 2.23, "optB88-vdW": 2.63, "RPBE": 3.59, "range": "1.36 eV, 51% of their mean size (0.40 eV without RPBE)"}}, "top_above_the_free_molecule_eV": {"covered": {"rev-vdW-DF2": 1.94, "r²SCAN+rVV10": 2.15, "optB88-vdW": 2.07, "RPBE": 4.54, "range": "2.60 eV, 97% of their mean size (0.21 eV without RPBE)", "signs": "agree"}}, "rates": {"about": "By transition-state theory, at kT/h over the highest in free energy of the top and the two sides, with no tunnelling, diffusion or count of equivalent paths. Where two fragments meet, a constant is per site, and is to be multiplied by both coverages. The adsorbate's atoms vibrate harmonically on a rigid slab, with imaginary modes and those under 50 cm⁻¹ raised to that, which understates the entropy of what is loosely bound. They leave out the layer's own vibrations and the entropy of its arrangements. The products apart have no energy here, so no rise to them is counted.", "°C": [200, 300, 400], "forward": {"rev-vdW-DF2_zero_point_change_to_the_top_eV": -0.2, "rev-vdW-DF2_prefactor_over_the_top_at_300_°C_per_s": "6.8e+12", "log10_rate_constant_per_s": {"rev-vdW-DF2": [-9.7, -5.7, -2.8], "r²SCAN+rVV10": [-8.9, -5.0, -2.3], "optB88-vdW": [-13.1, -8.5, -5.3], "RPBE": [-23.4, -17.0, -12.5], "range": [14.5, 12.0, 10.2], "range_without_RPBE": [4.2, 3.5, 3.0]}}, "from_the_gas": {"about": "Of an ideal gas that is trapped at every collision, and then either leaves or takes this step, on 15 sites a nm². It assumes a free way to where the path begins, which may be a ready hole in the layer, so the real chance may be orders of magnitude lower.", "collisions_per_site_and_s_at_10_Pa": [5100.0, 4700.0, 4300.0], "log10_chance_per_collision_if_the_way_in_is_free": {"rev-vdW-DF2": [-25.9, -22.4, -19.8], "r²SCAN+rVV10": [-28.2, -24.2, -21.4], "optB88-vdW": [-27.3, -23.5, -20.8], "RPBE": [-53.6, -45.2, -39.3], "range": [27.7, 22.8, 19.5], "range_without_RPBE": [2.3, 1.8, 1.6]}}}, "in_rev-vdW-DF2": {"apart": {"Co(tmeda)Cl2*": "it lies clear of the slab"}, "along_the_path": {"before": {"eV_against_the_top_on_the_structures_mesh": -1.91, "parting_C14–H15_Å": 1.11, "bonded": "it lies clear of the slab; Co to a spectator's I"}, "top": {"eV_against_the_top_on_the_structures_mesh": 0.0, "parting_C14–H15_Å": 1.69, "bonded": "H to 1 Si"}, "after": {"eV_against_the_top_on_the_structures_mesh": -0.57, "parting_C14–H15_Å": 2.92, "bonded": "H to 1 Si"}}, "at_the_top": {"bonds_to_the_slab_Å": {"H15–Si(s)": [1.67]}, "own_bonds_Å": {"Co1–N6": 2.01, "C2–N6": 1.48, "N6–C7": 1.49, "N6–C11": 1.5, "Co1–C14": 2.25, "C11–C14": 1.5, "Co1–N17": 1.97, "C14–N17": 1.41, "N17–C18": 1.48, "N17–C22": 1.48, "Co1–Cl26": 2.16, "Co1–Cl27": 2.14}, "bader_charge_e": -0.18, "bader_charges_e": {"Co1": 0.87, "C2": 0.3, "N6": -0.92, "C7": 0.28, "C11": 0.3, "C14": 0.26, "N17": -1.01, "C18": 0.29, "C22": 0.3, "Cl26": -0.54, "Cl27": -0.52}, "work_function_eV": {"the_layer_alone": 4.74, "with_it": 4.66}, "moment_of_the_cell_μB": 0.64, "wavenumbers_cm-1": "891i 22 26 44 49 64 71 87 114 127 162 167 190 199 213 237 241 257 261 294 309 329 363 376 425 445 450 463 481 519 606 762 773 815 915 956 972 980 992 1031 1060 1072 1080 1101 1123 1151 1160 1175 1223 1261 1281 1320 1355 1378 1382 1403 1408 1412 1418 1427 1428 1436 1441 1445 1453 1460 2911 2926 2939 2944 2956 3007 3013 3027 3028 3036 3064 3067 3072 3077 3106", "to_the_nearest_spectators_Å": ["H12–I(l) 2.96", "H9–I(l) 2.99", "H13–I(l) 3.01"]}}, "notes": ["Co(tmeda)Cl2* is bound differently on the clean face (Co to 1 Co and 2 Si; N to 1 Si; Cl to 1 Si (×2)), so the two faces' values are of unlike states.", "The clean face's top is no saddle.", "The two faces' tops are bound in unlike ways, so their difference includes a change of path.", "In RPBE the reactant lies above the free molecule at this structure, so barriers and rates from that state mean little there."], "doubts": ["Some of these results are doubtful; see the notes after them."], "notes_on_the_results": {"doubts": ["In rev-vdW-DF2 2 of 6 starts of Co(tmeda)Cl2* didn't stay as they were. The lowest of those became Co(tmeda)Cl* + Cl*, 0.20 eV above the given state, which may be short-lived.", "In rev-vdW-DF2 2 of 6 starts of Co(tmeda)Cl2* on the clean face didn't stay as they were. The lowest of those became Co(tmeda)Cl* + Cl*, 0.12 eV above the given state, which may be short-lived."]}, "run_times": ["a search for a fragment's layers with the learned potential PET-MAD (158 atoms): 3,680 s on 16 vCPUs (AMD EPYC).", "anneals by molecular dynamics, and relaxations with a learned potential, and not DFT (153 atoms): 101 s on one shared H100.", "relaxations with a learned potential, and not DFT (153 atoms): 2 s on one shared H100.", "rev-vdW-DF2 relaxation of a slab in our DFT code, 5 runs (153 atoms): 104 to 397 s each on 16 vCPUs (AMD EPYC, Intel Xeon).", "rev-vdW-DF2 single point on a slab in our DFT code, with a search for lower electronic states, 3 runs (153 atoms): 51 to 1,622 s each on 16 vCPUs (AMD EPYC, Intel Xeon).", "a search for a fragment's poses with the learned potential PET-MAD (171 atoms): 2,163 s on 16 vCPUs (Intel Xeon).", "a search for a step's saddles with the learned potential PET-MAD, 2 runs (171 to 180 atoms): 5,606 to 8,556 s each on 16 vCPUs (AMD EPYC, Intel Xeon).", "a search for a fragment's poses among spectators with the learned potential PET-MAD (180 atoms): 4,411 s on 16 vCPUs (AMD EPYC).", "rev-vdW-DF2 search for a saddle and its ends in our DFT code, with the learned potential PET-MAD choosing the steps (180 atoms): 5,149 s on 16 vCPUs (AMD EPYC).", "r²SCAN+rVV10 single point on a slab in our DFT code, with a search for lower electronic states (153 atoms): 855 s on 16 vCPUs (Intel Xeon).", "optB88-vdW single point on a slab in our DFT code, with a search for lower electronic states (153 atoms): 143 s on 16 vCPUs (AMD EPYC).", "RPBE single point on a slab in our DFT code, with a search for lower electronic states (153 atoms): 178 s on 16 vCPUs (Intel Xeon).", "rev-vdW-DF2 single point on a slab in our DFT code, with a search for lower electronic states (180 atoms): 1,153 s on 32 vCPUs (Intel Xeon).", "r²SCAN+rVV10 single point on a slab in our DFT code, with a search for lower electronic states (180 atoms): 839 s on 32 vCPUs (AMD EPYC).", "optB88-vdW single point on a slab in our DFT code, with a search for lower electronic states (180 atoms): 419 s on 32 vCPUs (AMD EPYC).", "RPBE single point on a slab in our DFT code, with a search for lower electronic states (180 atoms): 356 s on 32 vCPUs (AMD EPYC).", "rev-vdW-DF2 force constants of an adsorbate by finite differences in our DFT code, 5 runs (180 atoms): 1,837 to 5,995 s each on 16 vCPUs (AMD EPYC, Intel Xeon)."]}